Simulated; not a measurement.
{"formula": "ZnCoSi2O6", "space_group": "C2/c", "property": "lattice thermal conductivity", "of": {"temperature_K": 300}, "method": {"name": "the phonons' Boltzmann equation with three-phonon, four-phonon and isotope scattering but none by spins, and wave-like tunnelling between branches, on forces from r²SCAN+U", "program": "The DFT code, phono3py 4.13 and FourPhonon 1.3, with our own scripts for the force constants", "known_error": "In our test of r²SCAN near 300 K on 44 crystals that are bonded in three dimensions, it lay typically 13% above single crystals' measured values and 50% above polycrystals', and one in ten was off by a factor of 2. None of those was a metal or a magnet, or held hydrogen."}, "notes": ["The crystal is taken as perfectly ordered, and any mixing of its elements on one kind of site, as in a solid solution, would usually lower the conductivity, and greatly if their masses differ widely.", "The conductivity is a mean over directions, for the perfect lattice as it is at 0 K, whether or not that survives to this temperature.", "The force constants were fitted to the forces in 36 randomly displaced supercells, with Born charges found by perturbation theory with PBEsol+U, on the crystal as relaxed in that, with a U of 3.32 eV on Co.", "The strongest bonds set the cubic forces' share, which says little of a loosely held atom.", "The carriers' medians are weighted by the heat that each mode carries, and that of the free path needn't be the product of the other two. These medians follow whichever modes still carry the heat, so more scattering can raise them.", "Branches are counted from the lowest at each wavevector.", "The phonons' mesh has 350 wavevectors, and a listed mode's share of the heat is that of all its equivalent wavevectors together. The modes nearest Γ also stand for the longer waves that the mesh misses, so their shares, and those of the lowest frequencies, depend on the mesh.", "Tunnelling between branches is in the conductivity, and is left out of the shares of the heat and of the medians.", "An element's sites are numbered in the order in which the structure lists them.", "The heat capacity and the diffusivity too are the vibrations' alone.", "Wavevectors q are in the reciprocal axes of the conventional cell.", "The remaining notes are on the crystal's structure and ground state.", "In our tests on oxides, the gap in r²SCAN with a U missed measured ones by 0.5 eV on average, and was about as often too wide as too narrow.", "r²SCAN+U can choose the wrong magnetic order, or give one to a crystal that really has none."], "caution": "Some of these results are doubtful; see the notes after them.", "structure": {"cell": {"a": 9.753, "b": 9.132, "c": 5.304, "beta": 111.01}, "sites": [["Zn", "4e", 0, 0.2357, 0.25], ["Co", "4e", 0, 0.8981, 0.25], ["Si", "8f", 0.1961, 0.4154, 0.7298], ["O", "8f", 0.1201, 0.259, 0.6241], ["O", "8f", 0.1246, 0.084, 0.1514], ["O", "8f", 0.1427, 0.4732, 0.9709]], "relaxed_in": "r²SCAN+U (U = 2.3 eV on Co)", "starting_structure": "a calculated one from the Materials Project"}, "values": {"conductivity_W_per_m_K": 5.9, "conductivity_by_axis_W_per_m_K": {"a": 4.4, "b": 4.7, "c": 7.8}, "principal_conductivities_W_per_m_K": [4.4, 4.7, 8.6], "isotopically_pure_conductivity_W_per_m_K": 5.9, "conductivity_in_100_nm_grains_W_per_m_K": 4.1, "conductivity_by_axis_within_one_100_nm_grain_W_per_m_K": {"a": 3.1, "b": 2.7, "c": 6.2}, "frequency_below_which_heat_is_carried_in_100_nm_grains_cm-1": {"50%": 88, "90%": 337}, "percent_of_heat_by_the_lowest_three_branches_in_100_nm_grains": 57, "lattice_thermal_diffusivity_mm2_per_s": 2.3, "isochoric_heat_capacity_MJ_per_m3_K": 2.53, "heat_carriers": {"median_free_path_nm": 35, "median_speed_km_per_s": 3.4, "median_lifetime_ps": 9.3, "percent_of_heat_capacity_that_carries_half_the_heat": 0.66}, "frequency_below_which_heat_is_carried_cm-1": {"50%": 68, "90%": 257}, "percent_of_heat_by_frequency_cm-1": {"0 to 50": 31, "50 to 100": 39, "100 to 150": 9, "150 to 200": 7, "200 to 250": 4, "250 to 300": 2, "300 to 350": 2, "350 to 400": 1, "400 to 450": 1, "over 450": 5}, "percent_of_heat_by_branch": {"1": 23, "2": 29, "3": 18, "4": 2, "5": 2, "6": 2, "7 to 60": 24}, "modes_that_carry_the_most_heat": [{"branch": 2, "at": "q = (0, 1/5, 0)", "equivalent_wavevectors": 2, "frequency_cm-1": 29, "speed_km_per_s": 4.0, "lifetime_ps": 140, "percent_of_heat": 7.1}, {"branch": 3, "at": "q = (1/5, 0, 0)", "equivalent_wavevectors": 2, "frequency_cm-1": 51, "speed_km_per_s": 6.9, "lifetime_ps": 25, "percent_of_heat": 3.8}, {"branch": 2, "at": "q = (0, 0, 1/7)", "equivalent_wavevectors": 2, "frequency_cm-1": 40, "speed_km_per_s": 4.1, "lifetime_ps": 48, "percent_of_heat": 3.4}, {"branch": 1, "at": "q = (1/5, 1/5, 0)", "equivalent_wavevectors": 4, "frequency_cm-1": 33, "speed_km_per_s": 3.2, "lifetime_ps": 50, "percent_of_heat": 3.0}, {"branch": 3, "at": "q = (0, 1/5, 0)", "equivalent_wavevectors": 2, "frequency_cm-1": 42, "speed_km_per_s": 5.6, "lifetime_ps": 24, "percent_of_heat": 2.6}, {"branch": 3, "at": "q = (1/5, 1/5, 0)", "equivalent_wavevectors": 4, "frequency_cm-1": 68, "speed_km_per_s": 6.2, "lifetime_ps": 11, "percent_of_heat": 2.6}, {"branch": 1, "at": "q = (1/5, 0, 0)", "equivalent_wavevectors": 2, "frequency_cm-1": 27, "speed_km_per_s": 4.1, "lifetime_ps": 37, "percent_of_heat": 2.0}, {"branch": 3, "at": "q = (0, 0, 1/7)", "equivalent_wavevectors": 2, "frequency_cm-1": 76, "speed_km_per_s": 6.6, "lifetime_ps": 10, "percent_of_heat": 1.9}], "heat_capacity_weighted_anharmonic_linewidth_percent_of_frequency": 2.1, "cubic_forces_at_classical_thermal_displacements_percent_of_harmonic": 14, "four_phonon_percent_of_heat_carrying_phonons_scattering": 7, "tunnelling_percent_of_conductivity": 9}, "ground_state": {"method": "r²SCAN+U", "program": "dft", "energy_above_hull_meV_per_atom": 12, "magnetic_order": "antiferromagnetic"}, "notes_on_the_results": {"notes": ["Those differ slightly, which adds to the error of any difference between the runs, and can by itself fail a check.", "The direction of the lowest principal value lies 5° from a.", "The forces are those of the antiferromagnetic state that was calculated, at 0 K. Its spins or orbitals then have less symmetry than the crystal, so the fit averages the force constants over their domains, and misses the harmonic forces by 0.6%. Heat that the spins carry is left out, and so is their scattering of phonons. That scattering would lower the lattice's part, above all where the spins are disordered. In our test at 300 K, MnF₂, MnO and MnTe, and NiO and Fe₂O₃ with a U, came out at 0.7 to 1.4 times their measured conductivities, but Cr₂O₃ at 3.4 times.", "The conductivity would be 7% higher without four-phonon scattering, and 1% lower in the relaxation-time approximation.", "Our own correction for the longest sound waves, which phono3py's mesh samples poorly, gives 15% of the conductivity.", "The grains' walls are taken to scatter every phonon. The conductivity in grains includes 0.53 W/(m K) of tunnelling, which was calculated again with the walls' scattering added to the modes' widths. The values by axis within one grain include tunnelling.", "Tunnelling isn't calculated again for the mean values without four-phonon scattering and with one isotope of each element, but is held at 0.53 W/(m K).", "By the fitted force constants, the lowest optical mode at Γ is 110 cm⁻¹, with 75% of its kinetic energy on O (65% on O3 and 10% on O1) and 11% on Zn; and the lowest mode of the waves that double the cell, at the zone-boundary point q = (1, 0, 0), is 44 cm⁻¹, with 60% of its kinetic energy on O (46% on O3), 17% on Zn and 14% on Si. A mode can be low because its atoms are heavy, so these shares needn't show which atom is held most loosely.", "A separate calculation of its harmonic spectrum, by frozen waves, found no imaginary mode at its own wavevectors."]}, "run_times": {"this_property": ["Drawing of randomly displaced supercells: 5 s on 4 vCPUs (AMD EPYC).", "r²SCAN+U single point, with its SCF unconverged, 7 runs (spin-polarised): from 22 min (160 atoms, 4 k-points) to 2.2 h (200 atoms, 4 k-points) on 16 vCPUs (Intel Xeon), summing to 6.9 h.", "r²SCAN+U single point, 7 runs (spin-polarised): from 41 min (160 atoms, 3 k-points) to 2.1 h (200 atoms, 4 k-points) on 32 vCPUs (Intel Xeon), summing to 8.4 h.", "r²SCAN+U single point (200 atoms, 1 k-point, spin-polarised): 31 min on 16 vCPUs (Intel Xeon).", "r²SCAN+U single point, 32 runs (spin-polarised): from 68 s (120 atoms, 4 k-points) to 15 min (200 atoms, 2 k-points) on 16 vCPUs, summing to 3.4 h.", "PBEsol+U single point, 2 runs (40 atoms, 24 k-points, spin-polarised): 28 to 76 s each on 4 vCPUs (Intel Xeon 6975P-C).", "PBEsol+U search for the lowest filling of the orbitals (40 atoms, 6 k-points, spin-polarised, light settings): 3.0 min on 4 vCPUs (Intel Xeon Platinum 8488C).", "PBEsol+U relaxation (40 atoms, 24 k-points, spin-polarised, 8 steps): 40 s on 16 vCPUs (Intel Xeon).", "PBEsol+U relaxation (40 atoms, 84 k-points, spin-polarised, 2 steps): 5 s on one H100 GPU.", "PBEsol+U single point with band energies, 2 runs (40 atoms, 84 k-points, spin-polarised): 2.5 min (bands at 67 k-points) and 3.2 min (bands at 22 k-points) on 4 vCPUs.", "PBEsol+U DFPT permittivity and Born charges with their ground state (40 atoms, 24 k-points, 144-point k-mesh for the field's response in a reduced basis, spin-polarised): 12 min on 32 vCPUs (Intel Xeon).", "phono3py and FourPhonon, phonon Boltzmann transport with three-phonon scattering and randomly sampled four-phonon processes, after a fit of force constants to given forces (20 atoms, 350 three-phonon q-points): 6.8 min on 16 vCPUs (AMD EPYC).", "Together these used 452 vCPU-hours and 5 s of an H100."]}}